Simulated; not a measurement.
{"formula": "La2Sc3", "space_group": "R-3m", "property": "orbital make-up of the electronic states", "method": {"name": "r²SCAN, with Löwdin's projections of the states", "program": "our DFT code", "known_error": "In our tests on 61 crystals, our DFT code and VASP agreed within 0.05 eV on a centre and 1 point on a share nine times in ten, but another choice of orbitals often changes a share by 10 to 60% of itself, and typically moves a centre by 0.1 eV, or by 0.3 for an early metal's d and 0.7 for a metal's p."}, "notes": ["Our DFT code projects the states on free atoms' orbitals, made orthogonal by Löwdin's method, and our own script averages over energy, so counts and shares are approximate."], "caution": "Some of these results are doubtful; see the notes after them.", "structure": {"cell": {"a": 3.487, "c": 41.404}, "sites": [["La", "6c", 0, 0, 0.4009], ["Sc", "3a", 0, 0, 0], ["Sc", "6c", 0, 0, 0.1973]], "relaxed_in": "r²SCAN", "starting_structure": "a calculated one from the Alexandria database"}, "values": {"filled_shells": null, "shares_at_the_fermi_level_percent": null}, "ground_state": {"method": "r²SCAN", "program": "our DFT code", "energy_above_hull_meV_per_atom": 102, "magnetic_order": "antiferromagnetic"}, "notes_on_the_results": {"notes": ["A run for this analysis departs from the ground state's: a moment differs by 0.30 μB. So one of the two isn't converged, or they are in different states. For that reason its figures, which follow, don't count as the crystal's values. Filled states per atom, of the shells that this analysis covers, with their centre, and in brackets their mean energies around the 10% and the 90% mark: La 5d, 2.7 electrons at −1.19 eV (−2.28 to −0.33); La 4f, 0.1 electrons at −0.69 eV (−1.54 to −0.14); Sc 3d, 1.7 electrons at −0.80 eV (−1.94 to −0.17). Energies are from the Fermi level, and states are counted down to −12 eV, or −17 for La 5d and Sc 3d. A shell may have gaps between its marks, and a little weight in a distant band can pull either one far out. The d shells of La and Sc are wide enough to take in part of their neighbours' states, so their counts can be too high. The f shell of La is empty in the free atom, so what is counted in it is mixed in from other states, and depends much on the projection.", "A run for this analysis departs from the ground state's: a moment differs by 0.30 μB. So one of the two isn't converged, or they are in different states. For that reason its figures, which follow, don't count as the crystal's values. States at the Fermi level, per eV and per atom of each element: La 5d 0.692, La 4f 0.106 and Sc 3d 0.971. So the states there are 28% La 5d, 4% La 4f, 59% Sc 3d and 9% in other orbitals. The d shells of La and Sc are wide enough to take in part of their neighbours' states, so their shares can be too high. The f shell of La is empty in the free atom, so its share depends much on the projection. All the states, of both spins, per eV and atom: 0.988 at the Fermi level. Below it they average 1.155 over 0.3 eV and 1.253 over 1.5 eV, and above it 1.188 and 1.749. Within 1.5 eV of the Fermi level, and averaged over about 0.1 eV, that density is highest (2.12) at the upper end of that range. It is lowest (0.80) at −1.40 eV.", "The remaining notes are on the crystal's structure and ground state.", "DFT often gives a metal weak moments that the real one lacks, so this one's may not be real."]}, "run_times": {"this_property": ["Our DFT code, r²SCAN single point with density of states, 3 runs (5 atoms, 22×22×22 k-mesh for the density of states, spin-polarised): from 5.0 min (12×12×12 k-mesh) to 25 min (18×18×18 k-mesh) on 16 vCPUs (Intel Xeon), summing to 45 min.", "Our DFT code, r²SCAN single point with density of states (5 atoms, 18×18×18 k-mesh, 22×22×22 k-mesh for the density of states, spin-polarised): 14 min on 32 vCPUs (Intel Xeon).", "Together these used 19 vCPU-hours."]}}